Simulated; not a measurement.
{"formula": "WNi4Pt3", "space_group": "C2/m", "property": "relaxed structure and formation energy", "method": {"name": "r²SCAN", "program": "dft", "known_error": "On magnetic metals in our tests, it missed measured formation enthalpies by 0.08 eV per atom and volumes by 2% on average. Its competing phases and elements may have used any of our builds. Put on one zero, their energies agreed within 0.13 meV per atom in nine of ten, but about one magnetic run in fifty ended in another state."}, "notes": ["A learned potential took the relaxation's first steps, and DFT finished it. No distortion of lower symmetry was looked for, except any that an order of spins or orbitals brings, so the crystal may be unstable against one.", "The values with spin–orbit coupling rest on a further run, with no atom moved and the spins started along c. All the others leave it out.", "The hull is built from a list of measured and predicted phases of these elements, in the same method. Most of those were relaxed by a learned potential and then loosely by DFT, which in a few left the potential's cell as it was.", "In our tests the cohesive energies of 22 transition metals missed by 0.4 eV per atom on average, and a compound carries its elements' errors in proportion.", "The states at the Fermi level are averaged over about 0.1 eV.", "A label such as Ni1 counts that element's sites, in the structure's order.", "The formation energy is relative to bcc W, ferromagnetic fcc Ni and fcc Pt.", "Our list of phases has no other structure of this formula, so none was compared."], "caution": "Some of these results are doubtful; see the notes after them.", "structure": {"cell": {"a": 8.156, "b": 3.771, "c": 7.614, "beta": 117.83}, "sites": [["W", "2a", 0, 0, 0], ["Ni", "4i", 0.2489, 0, 0.8786], ["Ni", "4i", 0.2524, 0, 0.3692], ["Pt", "2c", 0, 0, 0.5], ["Pt", "4i", 0.4964, 0, 0.7571]], "relaxed_in": "r²SCAN", "before_relaxation": {"source": "a calculated one from the Alexandria database", "space_group": "C2/m", "cell": {"a": 8.25, "b": 3.806, "c": 7.687, "beta": 117.84}, "sites": [["W", "2a", 0, 0, 0], ["Ni", "4i", 0.2488, 0, 0.8786], ["Ni", "4i", 0.2531, 0, 0.3685], ["Pt", "2c", 0, 0, 0.5], ["Pt", "4i", 0.4957, 0, 0.7568]]}}, "values": {"formation_energy_eV_per_atom": -0.139, "energy_above_hull_meV_per_atom": 44, "cohesive_energy_eV_per_atom": 5.59, "band_gap_eV": 0.0, "states_at_fermi_level_per_eV_per_atom": 0.74, "unenhanced_sommerfeld_coefficient_mJ_per_K2_per_mol_of_atoms": 1.74, "density_g_per_cm3": 16.1, "volume_Å3_per_atom": 12.94, "magnetic_order": "antiferromagnetic", "kind_of_order_is_decided_in_this_method": false, "net_moment_μB_per_formula_unit": 0.0, "formation_energy_with_spin_orbit_eV_per_atom": -0.133, "band_gap_with_spin_orbit_eV": 0.0, "states_at_fermi_level_with_spin_orbit_per_eV_per_atom": 0.82, "dimensions_of_bonding": 3, "is_polar": false, "nearest_neighbours_Å": {"Ni–Pt": 2.57, "W–Ni": 2.59}, "neighbours": {"W": "8 Ni (2 at 2.59, 2 at 2.60 and 4 at 2.61 Å) and 4 Pt at 2.63 Å [cuboctahedron]", "Ni1": "5 Pt at 2.57 to 2.64 Å, 3 W (1 at 2.59 and 2 at 2.61 Å) and 4 Ni (2 at 2.64 and 2 at 2.66 Å) [cuboctahedron]", "Ni2": "1 W at 2.60 Å, 7 Pt at 2.60 to 2.68 Å and 4 Ni (2 at 2.66 and 2 at 2.76 Å) [cuboctahedron]", "Pt1": "8 Ni (4 at 2.60, 2 at 2.64 and 2 at 2.67 Å) and 4 Pt at 2.73 Å [cuboctahedron]", "Pt2": "8 Ni at 2.57 to 2.68 Å, 2 W at 2.63 Å and 2 Pt at 2.73 Å [cuboctahedron]"}, "shortest_distances_of_other_pairs_Å": {"W–W": 3.77}, "lowest_mixture_of_other_formulas": [{"formula": "W2Ni3Pt4", "space_group": "C2/m", "share_of_atoms": 0.529, "formation_energy_eV_per_atom": -0.249, "structure_is_from": "Alexandria"}, {"formula": "Ni3Pt", "space_group": "Pm-3m", "share_of_atoms": 0.382, "formation_energy_eV_per_atom": -0.09, "structure_is_from": "the Materials Project"}, {"formula": "WNi5Pt6", "space_group": "Immm", "share_of_atoms": 0.088, "formation_energy_eV_per_atom": -0.189, "structure_is_from": "Alexandria"}], "energy_above_that_mixture_meV_per_atom": 44}, "notes_on_the_results": {"notes": ["The magnetic order is undecided, since the lowest states are too close to rank with confidence. DFT often gives a metal weak moments that the real one lacks, so this one's may not be real."]}, "run_times": {"relaxation_and_ground_state": ["The learned potential PET-OMat, first guess at the structure, which DFT may not use (8 atoms): 9 s on 4 vCPUs (AMD EPYC).", "r²SCAN single point, 2 runs (8 atoms): 10 s (375 k-points, light settings) and 13 s (98 k-points, spin-polarised) on 4 vCPUs (AMD EPYC).", "r²SCAN single point, 13 runs (spin-polarised): from 9 s (8 atoms, 375 k-points, light settings) to 43 s (16 atoms, 480 k-points) on 16 vCPUs, summing to 4.5 min.", "r²SCAN relaxation (8 atoms, 400 k-points, spin-polarised, 6 steps): 24 s on 16 vCPUs (AMD EPYC).", "r²SCAN single point, 4 runs (16 atoms, 192 k-points, spin-polarised, light settings): 67 s to 2.0 min each on 16 vCPUs (AMD EPYC), summing to 6.2 min.", "r²SCAN single point with band energies (16 atoms, 480 k-points, bands at 333 k-points, spin-polarised): 81 s on 16 vCPUs (AMD EPYC).", "r²SCAN single point with density of states (16 atoms, 120 k-points, 960-point k-mesh for the density of states, spin-polarised): 57 s on 16 vCPUs (AMD EPYC).", "r²SCAN+SOC single point with density of states (16 atoms, 120 k-points, 960-point k-mesh for the density of states): 2.7 min on 16 vCPUs (AMD EPYC).", "Together these used 4.3 vCPU-hours."]}}